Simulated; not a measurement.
{"material": "amorphous SiO₂/largely crystalline HfO₂ with an oxide layer of 50% Be and 50% Nb, at 10.9×10¹⁴ cations/cm²", "family": "thinner and thicker dipole layers between amorphous silica and largely crystalline hafnia", "design": {"dopant": "Nb", "codopant": "Be", "share": 50, "cations": 12}, "added_cations_1e14_per_cm2": {"Be": 5.44, "Nb": 5.44}, "method": "Learned potentials made this structure. NEP89 quenched the two films, and PET-MAD relaxed them, and then, with every mass set to 25 u, melted the middle of the stack at 5000 K, held it at 3200 K for 4.5 ps, cooled it to 1400 K in 9 ps and then to 100 K, and relaxed it. r²SCAN at 500 eV (PAW, Γ point, dipole correction) then relaxed it for up to 12 steps, towards 0.12 eV/Å. Atoms tagged 0 stayed where the potentials put them, and those tagged 2 moved as one body. The undoped stacks' and crystalline oxides' values were calculated beforehand in the DFT code, with the same PAW files. A threshold shift is the vacuum step of a blank, which is the same stack with a layer of HfO₂, less this stack's. The blank's layer has as many cations as this one. What HSE06 adds to the blank is taken from a blank with eight. No cell was tested for whether bonds still join the silica to the hafnia.", "check_against_measurements": "At this dose the method failed its check. With La, Al and Y, mean shifts from the blank were 0.37 V off, where predicting no shift gives 0.29, though the three came out in the measured order. From the stack with no layer, which wasn't the check's zero, they were 0.20 V off. The measured values were interpolated or scaled from other doses, and the other elements and quantities are unchecked at this one. No measured shift was compared for Be. No measured shift was compared for Nb.", "limits": "There is no silicon channel, gate metal or fixed charge, and the layer was put at the interface by hand. The potentials have no explicit long-range electrostatics. PET-MAD's energies favour large dipoles more than r²SCAN's do, so it probably exaggerates differences between layers. The slab's free faces can set its gap. The melt's height is fixed by an assumed volume for each oxide, which the added thickness mostly repeats.", "note": "This is one small glass. Its step scatters from glass to glass by 0.6 to 1.2 V, depending on the layer, so only the mean of many is a prediction. A state's shares are as the DFT code divides it among the atoms, and another division would give other shares.", "zero_of_the_shifts": "The blank only adds HfO₂ to HfO₂, which should shift nothing, yet its vacuum step lies 0.41 ± 0.05 V from that of the stack with no layer, for an unknown cause. So the zero of these shifts is unsure by about that much, and those from the blank were mostly more negative than the measured ones. This layer's mean shift is negative from the blank and positive from the stack with no layer, so the calculation doesn't show which way it moves a threshold.", "threshold_shift_of_all_cells_V": {"mean": -0.128, "standard_error": 0.07, "cells": 126, "mean_from_the_stack_with_no_layer": 0.292}, "r2SCAN": {"vacuum_step_hafnia_less_silica_eV": -1.529, "slab_gap_eV": 2.974, "highest_filled_state_shares": {"O": 0.94, "Si": 0.03, "Hf": 0.0, "Nb": 0.0, "Be": 0.02}, "lowest_empty_state_shares": {"O": 0.31, "Si": 0.0, "Hf": 0.03, "Nb": 0.66, "Be": 0.01}, "threshold_shift_V": 0.461, "largest_force_left_eV_per_angstrom": 0.119, "dopants": {"Be": {"effective_coordination_number": 3.0, "oxygen_bond_angstrom": 1.56, "share_of_its_oxygens_on_Si": 0.44, "share_of_its_oxygens_on_Hf": 0.38}, "Nb": {"effective_coordination_number": 4.73, "oxygen_bond_angstrom": 1.931, "share_of_its_oxygens_on_Si": 0.12, "share_of_its_oxygens_on_Hf": 0.56}}, "Si_O_Si_bridges": 43, "oxygens_on_one_Si": 9, "O_O_bonds": 0}, "structure_from_the_learned_potentials": {"cell_angstrom": [10.5, 10.5, 30.0], "elements": "O O Si O Si O Si O O O O Si O Si O O Si O O O O O O Si O O O O Si O O O Si Si Si O O Si O O Si O Si O O Si Si O O Si O Si Si O Si Si O O O O O O O O O O O Si O O Si Si Hf O O Hf O Hf Hf O O O O O O Hf O Hf O O O O O Hf Hf O Hf Hf O O Hf Hf O O Hf Hf Hf O O Hf O Hf O O O O O O Hf Hf O O O Hf O Hf O O O O O O O O O O O O Hf O O O Hf Hf O O O Nb O O O O Nb O O Nb Nb O Be O Be O O O Be Nb O O O O Nb Be O O Be Be O", "tags": "111000110001001010101111110011110111101001001100010100001011100110110101222222112212222211212222122111211211212111222212121211211121111121121121111111111111111111111111111111111", "positions_angstrom": [[7.32, 3.168, 10.615], [3.14, 5.933, 10.053], [0.595, 6.065, 10.979], [10.055, 2.446, 9.159], [4.059, 4.326, 6.209], [10.076, 6.903, 8.001], [3.307, 5.952, 11.703], [7.537, 9.42, 12.095], [9.13, 8.247, 6.122], [6.52, 6.773, 7.964], [8.006, 0.011, 6.054], [4.616, 8.498, 11.333], [5.602, 4.932, 6.143], [1.937, 6.441, 5.901], [0.936, 7.322, 9.968], [5.473, 0.71, 6.792], [4.689, 3.932, 13.363], [7.048, 4.171, 8.196], [4.4, 4.919, 14.559], [9.766, 10.467, 7.907], [8.922, 0.37, 10.339], [5.499, 8.206, 10.014], [3.143, 8.932, 10.81], [3.655, 1.859, 9.494], [5.236, 2.182, 9.296], [9.784, 5.707, 11.817], [3.003, 5.303, 5.363], [2.064, 6.485, 7.527], [9.985, 10.166, 11.352], [6.267, 3.893, 12.919], [2.739, 3.251, 9.712], [0.674, 4.576, 17.049], [3.913, 1.186, 6.636], [8.236, 8.006, 11.716], [6.272, 3.467, 9.44], [5.088, 9.685, 12.35], [1.765, 6.152, 12.127], [9.46, 9.825, 6.417], [5.161, 4.593, 9.787], [7.665, 1.368, 8.249], [1.809, 9.397, 6.159], [7.96, 7.663, 10.109], [6.841, 5.403, 7.141], [6.835, 9.361, 8.168], [9.782, 8.586, 11.698], [0.563, 3.23, 10.173], [6.793, 7.977, 9.023], [0.389, 10.054, 5.634], [3.007, 0.001, 5.926], [6.5, 10.31, 12.931], [3.948, 2.685, 5.917], [3.628, 4.639, 9.28], [1.074, 7.456, 8.362], [0.328, 6.162, 5.596], [9.141, 1.09, 8.924], [9.542, 6.713, 6.474], [2.054, 10.287, 12.835], [3.537, 4.511, 7.69], [3.286, 0.984, 10.759], [6.795, 1.351, 12.46], [0.654, 4.786, 9.881], [3.166, 1.264, 8.081], [1.465, 8.93, 7.722], [0.647, 2.71, 11.629], [4.356, 7.096, 12.14], [2.218, 7.992, 5.397], [10.002, 0.591, 12.68], [7.303, 2.854, 12.227], [8.254, 5.712, 6.361], [0.901, 10.314, 10.536], [6.946, 0.243, 7.298], [2.347, 10.252, 11.248], [9.794, 8.936, 24.199], [2.79, 2.438, 22.63], [8.039, 4.842, 24.626], [8.043, 1.028, 23.111], [9.789, 2.441, 22.628], [4.541, 1.028, 23.114], [4.338, 5.425, 19.005], [8.038, 6.493, 20.962], [2.791, 7.686, 22.614], [1.042, 10.08, 24.631], [7.958, 8.591, 16.275], [8.045, 10.085, 24.632], [9.793, 5.159, 22.811], [6.293, 8.937, 24.203], [6.291, 10.413, 22.822], [1.044, 6.274, 23.094], [2.672, 0.495, 15.269], [8.527, 3.181, 16.473], [4.539, 10.084, 24.637], [6.657, 8.941, 18.739], [9.797, 7.687, 22.611], [2.793, 3.692, 24.212], [6.292, 3.695, 24.207], [8.04, 2.399, 24.583], [2.848, 2.578, 20.411], [9.791, 3.693, 24.21], [9.794, 10.413, 22.815], [1.0, 9.069, 20.51], [6.448, 7.327, 17.101], [6.214, 2.505, 20.5], [4.544, 2.397, 24.587], [4.519, 1.413, 21.016], [6.327, 7.878, 20.53], [1.042, 1.027, 23.11], [9.852, 2.528, 20.529], [1.029, 6.55, 20.967], [1.042, 7.638, 24.57], [9.812, 7.921, 20.507], [1.043, 4.836, 24.627], [0.974, 5.259, 19.309], [2.865, 3.074, 16.219], [2.602, 1.41, 18.863], [6.292, 5.16, 22.806], [8.045, 7.644, 24.565], [6.288, 2.439, 22.627], [2.794, 5.157, 22.813], [2.84, 8.019, 20.45], [8.043, 6.277, 23.092], [4.523, 6.555, 20.865], [4.544, 4.841, 24.628], [9.656, 3.98, 19.059], [2.792, 8.935, 24.202], [1.05, 1.298, 20.961], [8.102, 10.429, 19.267], [1.038, 2.394, 24.584], [2.67, 4.123, 18.614], [8.09, 9.075, 20.816], [4.625, 3.81, 20.218], [6.294, 7.69, 22.613], [4.7, 9.058, 20.416], [2.664, 6.574, 19.027], [6.518, 6.424, 15.267], [6.821, 3.549, 18.613], [4.228, 2.397, 13.735], [4.546, 7.643, 24.565], [6.326, 1.065, 19.02], [4.742, 9.939, 18.398], [2.792, 10.411, 22.818], [5.86, 2.892, 15.816], [1.11, 3.794, 20.651], [4.543, 6.276, 23.093], [1.168, 0.035, 19.022], [2.863, 9.314, 18.829], [6.611, 10.26, 14.524], [8.146, 5.67, 17.366], [9.386, 4.808, 16.295], [10.418, 7.069, 16.465], [9.508, 8.993, 18.658], [9.723, 6.383, 19.196], [4.942, 8.58, 17.003], [6.832, 2.219, 17.163], [7.714, 6.956, 12.796], [8.049, 1.298, 20.932], [0.969, 0.36, 14.292], [8.12, 5.144, 19.457], [10.233, 9.546, 14.864], [9.226, 4.839, 12.935], [6.387, 6.349, 19.078], [2.049, 3.862, 17.19], [4.939, 0.975, 16.997], [0.433, 2.088, 14.294], [4.949, 5.747, 17.116], [7.592, 6.348, 14.162], [3.947, 1.832, 15.538], [3.799, 4.47, 12.116], [9.798, 1.123, 19.063], [0.774, 10.036, 17.137], [7.921, 3.874, 20.838], [9.924, 8.756, 16.623], [7.361, 9.99, 15.794], [7.75, 0.53, 16.954], [8.931, 5.314, 14.48], [10.17, 2.214, 12.794], [5.243, 5.545, 15.584], [8.815, 3.242, 12.761]]}, "structure_after_r2SCAN": {"cell_angstrom": [10.5, 10.5, 30.0], "elements": "O O Si O Si O Si O O O O Si O Si O O Si O O O O O O Si O O O O Si O O O Si Si Si O O Si O O Si O Si O O Si Si O O Si O Si Si O Si Si O O O O O O O O O O O Si O O Si Si Hf O O Hf O Hf Hf O O O O O O Hf O Hf O O O O O Hf Hf O Hf Hf O O Hf Hf O O Hf Hf Hf O O Hf O Hf O O O O O O Hf Hf O O O Hf O Hf O O O O O O O O O O O O Hf O O O Hf Hf O O O Nb O O O O Nb O O Nb Nb O Be O Be O O O Be Nb O O O O Nb Be O O Be Be O", "tags": "111000110001001010101111110011110111101001001100010100001011100110110101222222112212222211212222122111211211212111222212121211211121111121121121111111111111111111111111111111111", "positions_angstrom": [[7.346, 3.212, 10.569], [3.136, 5.977, 10.006], [0.585, 6.071, 10.938], [10.055, 2.446, 9.159], [4.059, 4.326, 6.209], [10.076, 6.903, 8.001], [3.286, 5.989, 11.655], [7.538, 9.477, 12.089], [9.13, 8.247, 6.122], [6.52, 6.773, 7.964], [8.006, 0.011, 6.054], [4.589, 8.523, 11.299], [5.602, 4.932, 6.143], [1.937, 6.441, 5.901], [0.928, 7.347, 9.966], [5.473, 0.71, 6.792], [4.719, 4.015, 13.24], [7.048, 4.171, 8.196], [4.383, 5.028, 14.398], [9.766, 10.467, 7.907], [8.923, 0.392, 10.347], [5.49, 8.197, 10.004], [3.112, 8.976, 10.808], [3.639, 1.867, 9.497], [5.219, 2.201, 9.312], [9.758, 5.738, 11.746], [3.003, 5.303, 5.363], [2.064, 6.485, 7.527], [9.991, 10.224, 11.379], [6.308, 3.985, 12.838], [2.701, 3.257, 9.692], [0.711, 4.765, 16.883], [3.913, 1.186, 6.636], [8.241, 8.077, 11.669], [6.26, 3.486, 9.428], [5.077, 9.734, 12.274], [1.746, 6.138, 12.098], [9.46, 9.825, 6.417], [5.152, 4.613, 9.765], [7.665, 1.368, 8.249], [1.809, 9.397, 6.159], [7.988, 7.719, 10.074], [6.841, 5.403, 7.141], [6.835, 9.361, 8.168], [9.783, 8.64, 11.696], [0.598, 3.234, 10.146], [6.793, 7.977, 9.023], [0.389, 10.054, 5.634], [3.007, 0.001, 5.926], [6.466, 10.39, 12.844], [3.948, 2.685, 5.917], [3.614, 4.654, 9.274], [1.074, 7.456, 8.362], [0.328, 6.162, 5.596], [9.141, 1.09, 8.924], [9.542, 6.713, 6.474], [2.051, 10.335, 12.895], [3.537, 4.511, 7.69], [3.286, 1.021, 10.784], [6.772, 1.417, 12.359], [0.662, 4.794, 9.851], [3.166, 1.264, 8.081], [1.465, 8.93, 7.722], [0.669, 2.744, 11.617], [4.318, 7.136, 12.12], [2.218, 7.992, 5.397], [9.994, 0.645, 12.709], [7.325, 2.906, 12.17], [8.254, 5.712, 6.361], [0.908, 10.381, 10.575], [6.946, 0.243, 7.298], [2.342, 10.298, 11.304], [9.794, 9.22, 23.947], [2.79, 2.722, 22.378], [8.039, 5.126, 24.373], [8.042, 1.312, 22.858], [9.788, 2.724, 22.375], [4.541, 1.312, 22.861], [4.332, 5.643, 18.834], [8.027, 6.775, 20.719], [2.79, 7.97, 22.362], [1.042, 10.364, 24.379], [7.898, 8.756, 16.083], [8.045, 10.368, 24.379], [9.792, 5.443, 22.559], [6.292, 9.221, 23.951], [6.29, 10.697, 22.569], [1.043, 6.558, 22.841], [2.763, 0.598, 15.211], [8.573, 3.37, 16.344], [4.538, 10.368, 24.384], [6.654, 9.18, 18.485], [9.797, 7.97, 22.359], [2.792, 3.976, 23.96], [6.291, 3.979, 23.955], [8.039, 2.682, 24.33], [2.833, 2.784, 20.147], [9.79, 3.976, 23.957], [9.793, 10.697, 22.563], [0.993, 9.357, 20.214], [6.385, 7.481, 16.894], [6.216, 2.755, 20.26], [4.543, 2.68, 24.335], [4.509, 1.648, 20.751], [6.319, 8.153, 20.282], [1.042, 1.311, 22.857], [9.876, 2.759, 20.282], [1.038, 6.838, 20.718], [1.042, 7.922, 24.317], [9.827, 8.186, 20.255], [1.042, 5.12, 24.375], [0.979, 5.489, 19.09], [2.879, 3.246, 16.039], [2.552, 1.623, 18.569], [6.292, 5.444, 22.553], [8.044, 7.928, 24.312], [6.287, 2.723, 22.374], [2.793, 5.44, 22.561], [2.802, 8.274, 20.18], [8.042, 6.561, 22.839], [4.511, 6.826, 20.633], [4.543, 5.125, 24.375], [9.643, 4.227, 18.847], [2.791, 9.219, 23.949], [1.06, 1.552, 20.7], [8.116, 10.689, 18.993], [1.037, 2.677, 24.332], [2.684, 4.322, 18.437], [8.109, 9.334, 20.534], [4.624, 4.05, 20.034], [6.294, 7.973, 22.36], [4.655, 9.302, 20.127], [2.652, 6.8, 18.788], [6.493, 6.525, 15.102], [6.812, 3.804, 18.419], [4.29, 2.471, 13.587], [4.545, 7.927, 24.312], [6.362, 1.32, 18.797], [4.717, 10.133, 18.13], [2.792, 10.695, 22.566], [5.875, 3.167, 15.684], [1.106, 4.048, 20.438], [4.542, 6.559, 22.84], [1.128, 0.244, 18.621], [2.802, 9.514, 18.487], [6.512, 10.421, 14.441], [8.101, 5.854, 17.192], [9.422, 5.037, 16.166], [10.278, 7.125, 16.261], [9.615, 9.269, 18.369], [9.725, 6.629, 18.972], [4.892, 8.735, 16.786], [6.903, 2.472, 16.96], [7.68, 6.993, 12.682], [8.074, 1.561, 20.676], [0.964, 0.388, 14.393], [8.109, 5.395, 19.259], [10.177, 9.421, 14.583], [9.213, 4.86, 12.838], [6.36, 6.59, 18.88], [2.089, 4.056, 17.004], [5.022, 1.145, 16.782], [0.461, 2.115, 14.314], [4.917, 5.904, 16.937], [7.569, 6.388, 14.026], [3.961, 1.977, 15.388], [3.802, 4.498, 11.999], [9.811, 1.376, 18.792], [0.682, 10.36, 16.618], [7.898, 4.148, 20.642], [9.829, 8.852, 16.334], [7.317, 10.188, 15.668], [7.796, 0.722, 16.764], [8.918, 5.399, 14.356], [10.212, 2.238, 12.782], [5.226, 5.644, 15.427], [8.831, 3.268, 12.728]]}, "run_times": ["melt and quench of 2 cells with the learned potential PET-MAD, 64 runs (177 atoms): 2,100 to 5,420 s each on 4 vCPUs (AMD EPYC, Intel Xeon).", "r²SCAN relaxation, 127 runs (177 atoms): 115 to 738 s each on 16 vCPUs (AMD EPYC, Intel Xeon).", "HSE06 single point, 4 runs (177 atoms): 435 to 541 s each on 16 vCPUs (AMD EPYC)."]}